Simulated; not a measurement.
{"material": "amorphous SiO₂/largely crystalline HfO₂ with an oxide layer of In, at 10.9×10¹⁴ cations/cm²", "family": "thinner and thicker dipole layers between amorphous silica and largely crystalline hafnia", "design": {"dopant": "In", "codopant": null, "share": 50, "cations": 12}, "added_cations_1e14_per_cm2": {"In": 10.88}, "method": "Learned potentials made this structure. NEP89 quenched the two films, and PET-MAD relaxed them, and then, with every mass set to 25 u, melted the middle of the stack at 5000 K, held it at 3200 K for 4.5 ps, cooled it to 1400 K in 9 ps and then to 100 K, and relaxed it. r²SCAN at 500 eV (PAW, Γ point, dipole correction) then relaxed it for up to 12 steps, towards 0.12 eV/Å. Atoms tagged 0 stayed where the potentials put them, and those tagged 2 moved as one body. The undoped stacks' and crystalline oxides' values were calculated beforehand in the DFT code, with the same PAW files. A threshold shift is the vacuum step of a blank, which is the same stack with a layer of HfO₂, less this stack's. The blank's layer has as many cations as this one. What HSE06 adds to the blank is taken from a blank with eight. No cell was tested for whether bonds still join the silica to the hafnia.", "check_against_measurements": "At this dose the method failed its check. With La, Al and Y, mean shifts from the blank were 0.37 V off, where predicting no shift gives 0.29, though the three came out in the measured order. From the stack with no layer, which wasn't the check's zero, they were 0.20 V off. The measured values were interpolated or scaled from other doses, and the other elements and quantities are unchecked at this one. No measured shift was compared for In.", "limits": "There is no silicon channel, gate metal or fixed charge, and the layer was put at the interface by hand. The potentials have no explicit long-range electrostatics. PET-MAD's energies favour large dipoles more than r²SCAN's do, so it probably exaggerates differences between layers. The slab's free faces can set its gap. The melt's height is fixed by an assumed volume for each oxide, which the added thickness mostly repeats.", "note": "This is one small glass. Its step scatters from glass to glass by 0.6 to 1.2 V, depending on the layer, so only the mean of many is a prediction. A state's shares are as the DFT code divides it among the atoms, and another division would give other shares.", "zero_of_the_shifts": "The blank only adds HfO₂ to HfO₂, which should shift nothing, yet its vacuum step lies 0.41 ± 0.05 V from that of the stack with no layer, for an unknown cause. So the zero of these shifts is unsure by about that much, and those from the blank were mostly more negative than the measured ones. This layer's mean shift is negative from the blank and positive from the stack with no layer, so the calculation doesn't show which way it moves a threshold.", "threshold_shift_of_all_cells_V": {"mean": -0.212, "standard_error": 0.07, "cells": 126, "mean_from_the_stack_with_no_layer": 0.197}, "r2SCAN": {"vacuum_step_hafnia_less_silica_eV": -1.227, "slab_gap_eV": 2.989, "highest_filled_state_shares": {"Si": 0.0, "O": 0.95, "Hf": 0.04, "In": 0.0}, "lowest_empty_state_shares": {"Si": 0.05, "O": 0.56, "Hf": 0.02, "In": 0.36}, "threshold_shift_V": -0.088, "largest_force_left_eV_per_angstrom": 0.119, "dopants": {"In": {"effective_coordination_number": 4.79, "oxygen_bond_angstrom": 2.121, "share_of_its_oxygens_on_Si": 0.45, "share_of_its_oxygens_on_Hf": 0.62}}, "Si_O_Si_bridges": 38, "oxygens_on_one_Si": 20, "O_O_bonds": 0}, "structure_from_the_learned_potentials": {"cell_angstrom": [10.5, 10.5, 30.0], "elements": "Si Si Si Si O Si O O O O O O O O Si O Si O O O O Si Si O Si O Si Si O Si O Si O O Si O O Si Si O Si O O O Si O Si O O O O O O O O Si O O O Si O O O O O O Si O O O Si O O O O Hf Hf Hf O O Hf O Hf O Hf O O Hf O O Hf Hf O O Hf Hf O O Hf Hf O O O O Hf O O Hf O Hf O O Hf O O O O O O O Hf O O O O Hf Hf O O O O O Hf Hf O O O O O O O O Hf Hf O O O O In O In O In In O In O In O O O In In O O In O O O In In O O In", "tags": "101101010100101010011001100100000010100100011100110111110010110101011110122222222111122111122121111111221112212121212212111211212211122212122222111111111111111111111111111111", "positions_angstrom": [[5.952, 1.182, 10.689], [0.029, 0.477, 6.236], [2.53, 3.651, 13.681], [1.271, 1.037, 9.897], [0.359, 4.674, 5.597], [8.958, 2.368, 11.096], [9.82, 3.483, 7.619], [7.502, 1.215, 11.413], [0.684, 6.24, 7.807], [4.94, 1.048, 11.963], [0.181, 1.954, 5.585], [3.672, 9.9, 7.889], [10.414, 7.467, 10.035], [10.15, 7.222, 5.608], [4.788, 3.758, 9.512], [7.643, 7.976, 5.686], [10.349, 6.112, 9.188], [6.54, 6.491, 7.484], [8.519, 3.264, 5.316], [5.568, 10.472, 9.698], [0.533, 4.998, 10.212], [5.299, 6.483, 8.496], [2.772, 0.63, 7.287], [3.476, 7.27, 15.186], [0.479, 3.507, 15.968], [7.267, 3.893, 7.539], [9.726, 9.904, 8.757], [6.41, 7.287, 12.922], [4.418, 3.445, 7.988], [9.18, 8.419, 6.113], [9.658, 9.838, 5.437], [4.358, 3.107, 6.417], [4.987, 6.878, 5.405], [2.139, 1.494, 8.515], [0.854, 5.432, 11.758], [1.559, 10.446, 6.445], [0.279, 8.738, 12.846], [0.732, 6.16, 6.177], [6.57, 6.749, 5.896], [5.214, 7.966, 9.11], [3.713, 6.039, 6.068], [9.44, 8.628, 7.732], [3.912, 6.239, 7.672], [5.812, 2.603, 9.973], [4.4, 9.368, 9.276], [4.217, 5.3, 16.891], [8.556, 4.02, 8.494], [9.779, 0.637, 7.681], [3.043, 2.146, 13.414], [10.067, 6.054, 12.506], [2.232, 6.563, 5.675], [10.398, 1.77, 10.529], [5.469, 5.302, 9.613], [1.483, 4.144, 12.557], [8.361, 3.178, 9.841], [7.037, 3.45, 16.294], [7.074, 5.351, 5.246], [8.817, 5.601, 8.817], [8.989, 3.123, 12.484], [9.993, 3.36, 6.008], [2.138, 6.503, 11.778], [2.305, 0.996, 11.169], [3.708, 4.437, 5.72], [0.727, 10.047, 9.497], [3.584, 1.677, 6.328], [3.834, 4.698, 13.672], [7.146, 3.866, 5.914], [3.646, 3.922, 10.63], [3.305, 9.127, 10.391], [8.718, 9.78, 9.999], [3.361, 0.909, 12.417], [5.812, 2.971, 5.684], [2.406, 5.695, 18.937], [0.731, 6.666, 24.702], [7.734, 6.666, 24.694], [4.234, 0.047, 23.224], [5.983, 2.712, 24.324], [7.734, 0.049, 23.226], [5.983, 4.182, 22.932], [9.486, 6.711, 22.739], [9.483, 2.712, 24.331], [7.825, 2.108, 15.785], [4.921, 5.696, 15.116], [9.504, 5.235, 19.175], [9.487, 1.101, 20.593], [5.985, 6.71, 22.739], [9.484, 4.183, 22.94], [7.5, 4.328, 19.447], [5.872, 0.468, 18.889], [4.231, 0.606, 20.949], [9.264, 0.577, 16.11], [7.734, 5.297, 23.221], [7.73, 3.86, 24.752], [0.713, 5.452, 21.105], [0.734, 5.299, 23.227], [9.455, 5.909, 16.898], [4.266, 5.678, 21.055], [2.403, 0.228, 19.021], [7.808, 9.05, 18.733], [4.212, 9.607, 18.965], [5.723, 3.309, 19.955], [7.701, 10.124, 17.0], [2.48, 1.463, 22.742], [2.482, 9.435, 22.94], [0.944, 4.289, 19.433], [8.859, 7.512, 18.107], [0.405, 2.507, 20.153], [0.732, 0.05, 23.227], [5.985, 1.46, 22.741], [5.856, 7.083, 20.567], [2.48, 6.714, 22.743], [9.519, 10.322, 19.027], [4.234, 5.298, 23.223], [5.727, 2.845, 17.035], [4.235, 6.664, 24.697], [2.756, 3.2, 19.654], [9.482, 9.434, 22.935], [4.234, 3.857, 24.75], [7.916, 4.353, 17.368], [5.984, 9.432, 22.935], [6.138, 1.48, 20.564], [7.684, 0.202, 21.118], [7.765, 5.433, 21.114], [0.733, 1.417, 24.702], [8.083, 2.467, 19.991], [9.478, 6.773, 20.569], [2.483, 2.711, 24.327], [5.924, 8.37, 18.864], [7.732, 9.108, 24.752], [0.73, 9.109, 24.753], [0.762, 0.213, 21.18], [4.164, 8.309, 20.618], [2.314, 1.446, 20.568], [2.482, 7.962, 24.328], [4.234, 9.106, 24.751], [0.734, 3.86, 24.754], [4.982, 7.34, 12.128], [7.734, 1.417, 24.701], [0.569, 7.926, 20.081], [4.233, 1.415, 24.696], [2.484, 4.184, 22.938], [9.483, 1.463, 22.745], [5.984, 7.96, 24.324], [9.482, 7.961, 24.325], [3.161, 9.966, 13.202], [8.788, 6.769, 15.185], [7.409, 8.557, 12.5], [6.635, 4.509, 15.103], [7.304, 0.08, 13.3], [9.753, 4.343, 15.304], [5.946, 0.81, 16.688], [6.066, 5.739, 19.079], [8.647, 4.95, 13.618], [2.479, 7.048, 20.612], [2.721, 8.302, 18.278], [4.054, 5.63, 11.639], [0.188, 1.968, 16.227], [10.238, 8.247, 14.859], [9.039, 10.29, 14.326], [4.393, 9.925, 16.866], [5.953, 7.427, 14.507], [0.858, 9.319, 18.459], [4.273, 4.564, 19.073], [7.076, 5.862, 12.635], [7.84, 7.977, 20.58], [4.37, 9.114, 14.931], [0.578, 4.327, 17.385], [5.776, 0.135, 14.607], [1.872, 3.739, 15.149], [2.575, 6.675, 17.024], [9.242, 8.327, 11.43], [0.134, 9.601, 16.465], [0.652, 6.867, 16.348], [2.09, 8.606, 11.865]]}, "structure_after_r2SCAN": {"cell_angstrom": [10.5, 10.5, 30.0], "elements": "Si Si Si Si O Si O O O O O O O O Si O Si O O O O Si Si O Si O Si Si O Si O Si O O Si O O Si Si O Si O O O Si O Si O O O O O O O O Si O O O Si O O O O O O Si O O O Si O O O O Hf Hf Hf O O Hf O Hf O Hf O O Hf O O Hf Hf O O Hf Hf O O Hf Hf O O O O Hf O O Hf O Hf O O Hf O O O O O O O Hf O O O O Hf Hf O O O O O Hf Hf O O O O O O O O Hf Hf O O O O In O In O In In O In O In O O O In In O O In O O O In In O O In", "tags": "101101010100101010011001100100000010100100011100110111110010110101011110122222222111122111122121111111221112212121212212111211212211122212122222111111111111111111111111111111", "positions_angstrom": [[5.954, 1.181, 10.622], [0.029, 0.477, 6.236], [2.548, 3.643, 13.539], [1.236, 1.061, 9.863], [0.359, 4.674, 5.597], [8.917, 2.345, 11.046], [9.82, 3.483, 7.619], [7.501, 1.235, 11.339], [0.684, 6.24, 7.807], [4.888, 1.035, 11.83], [0.181, 1.954, 5.585], [3.672, 9.9, 7.889], [10.422, 7.477, 9.99], [10.15, 7.222, 5.608], [4.783, 3.763, 9.502], [7.643, 7.976, 5.686], [10.345, 6.105, 9.165], [6.54, 6.491, 7.484], [8.519, 3.264, 5.316], [5.632, 10.48, 9.6], [0.528, 4.978, 10.148], [5.299, 6.483, 8.496], [2.772, 0.63, 7.287], [3.454, 7.259, 14.897], [0.433, 3.604, 15.731], [7.267, 3.893, 7.539], [9.726, 9.904, 8.757], [6.397, 7.382, 12.75], [4.418, 3.445, 7.988], [9.18, 8.419, 6.113], [9.658, 9.838, 5.437], [4.358, 3.107, 6.417], [4.987, 6.878, 5.405], [2.139, 1.494, 8.515], [0.857, 5.442, 11.678], [1.559, 10.446, 6.445], [0.156, 8.803, 12.62], [0.732, 6.16, 6.177], [6.57, 6.749, 5.896], [5.216, 7.965, 9.101], [3.713, 6.039, 6.068], [9.44, 8.628, 7.732], [3.912, 6.239, 7.672], [5.814, 2.619, 9.947], [4.441, 9.388, 9.248], [4.144, 5.321, 16.605], [8.556, 4.02, 8.494], [9.779, 0.637, 7.681], [3.068, 2.14, 13.328], [10.066, 6.072, 12.397], [2.232, 6.563, 5.675], [10.348, 1.763, 10.453], [5.472, 5.304, 9.604], [1.481, 4.145, 12.444], [8.327, 3.187, 9.821], [7.03, 3.455, 15.888], [7.074, 5.351, 5.246], [8.817, 5.601, 8.817], [8.964, 3.111, 12.425], [9.993, 3.36, 6.008], [2.102, 6.546, 11.657], [2.241, 1.044, 11.129], [3.708, 4.437, 5.72], [0.731, 10.037, 9.502], [3.584, 1.677, 6.328], [3.846, 4.687, 13.499], [7.146, 3.866, 5.914], [3.616, 3.939, 10.58], [3.366, 9.219, 10.386], [8.692, 9.779, 9.961], [3.334, 0.895, 12.326], [5.812, 2.971, 5.684], [2.331, 5.79, 18.595], [0.648, 6.764, 24.243], [7.651, 6.764, 24.236], [4.151, 0.145, 22.765], [5.9, 2.81, 23.866], [7.65, 0.147, 22.767], [5.9, 4.28, 22.473], [9.402, 6.809, 22.28], [9.399, 2.81, 23.872], [7.826, 2.103, 15.437], [4.918, 5.725, 14.896], [9.4, 5.325, 18.778], [9.43, 1.249, 20.146], [5.901, 6.808, 22.28], [9.401, 4.281, 22.481], [7.414, 4.424, 19.017], [5.894, 0.498, 18.506], [4.164, 0.706, 20.481], [9.272, 0.621, 16.109], [7.651, 5.395, 22.762], [7.646, 3.958, 24.293], [0.597, 5.602, 20.676], [0.651, 5.397, 22.768], [9.398, 6.036, 16.619], [4.203, 5.753, 20.619], [2.348, 0.331, 18.592], [7.645, 9.272, 18.507], [4.153, 9.694, 18.613], [5.634, 3.374, 19.491], [7.576, 10.117, 16.653], [2.397, 1.561, 22.283], [2.399, 9.533, 22.482], [0.873, 4.41, 19.085], [8.844, 7.695, 17.952], [0.346, 2.649, 19.837], [0.648, 0.148, 22.768], [5.902, 1.558, 22.282], [5.797, 7.14, 20.149], [2.396, 6.812, 22.284], [9.451, 10.657, 18.408], [4.15, 5.396, 22.764], [5.67, 2.893, 16.565], [4.152, 6.762, 24.238], [2.666, 3.275, 19.203], [9.399, 9.532, 22.476], [4.151, 3.955, 24.291], [7.863, 4.389, 16.97], [5.901, 9.53, 22.476], [6.076, 1.589, 20.147], [7.645, 0.237, 20.591], [7.654, 5.555, 20.663], [0.65, 1.515, 24.243], [7.984, 2.59, 19.644], [9.358, 6.922, 20.094], [2.4, 2.809, 23.868], [5.85, 8.427, 18.46], [7.649, 9.206, 24.293], [0.647, 9.207, 24.294], [0.667, 0.294, 20.698], [4.139, 8.421, 20.281], [2.236, 1.548, 20.127], [2.399, 8.06, 23.87], [4.151, 9.204, 24.292], [0.65, 3.958, 24.296], [4.943, 7.393, 12.02], [7.65, 1.515, 24.242], [0.49, 8.082, 19.745], [4.149, 1.513, 24.237], [2.4, 4.282, 22.479], [9.4, 1.561, 22.286], [5.9, 8.058, 23.866], [9.399, 8.059, 23.866], [3.054, 9.956, 13.06], [8.688, 6.885, 14.956], [7.333, 8.697, 12.377], [6.663, 4.521, 14.682], [7.398, 0.174, 13.256], [9.755, 4.459, 15.025], [5.862, 0.841, 16.31], [6.001, 5.818, 18.63], [8.566, 4.985, 13.399], [2.42, 7.204, 20.188], [2.683, 8.334, 18.013], [4.003, 5.695, 11.525], [0.098, 2.106, 16.121], [10.142, 8.375, 14.616], [9.104, 10.333, 14.254], [4.295, 9.968, 16.541], [5.965, 7.437, 14.341], [0.816, 9.402, 18.138], [4.185, 4.643, 18.689], [7.2, 6.074, 12.288], [7.705, 8.099, 20.269], [4.313, 9.114, 14.628], [0.535, 4.511, 17.083], [5.697, 0.153, 14.302], [1.875, 3.751, 14.994], [2.498, 6.74, 16.696], [9.093, 8.22, 11.321], [0.209, 9.692, 16.175], [0.579, 6.991, 16.06], [1.902, 8.67, 11.594]]}, "run_times": ["melt and quench of 2 cells with the learned potential PET-MAD, 64 runs (174 atoms): 3,226 to 5,689 s each on 4 vCPUs (AMD EPYC, Intel Xeon).", "r²SCAN relaxation, 127 runs (174 atoms): 132 to 1,174 s each on 16 vCPUs (AMD EPYC, Intel Xeon).", "HSE06 single point, 4 runs (174 atoms): 539 to 1,012 s each on 16 vCPUs (AMD EPYC, Intel Xeon)."]}